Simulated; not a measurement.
{"film": "amorphous In–Ga oxide (In:Ga = 3:1)", "defect": "one or two trapped holes", "series": "Trapped holes in amorphous In–Ga oxide (In:Ga = 3:1), from site to site", "method": "Plane-wave PAW DFT in our DFT code, at the one k-point (¼, ¼, ¼) and at the film's own fixed lattice. r²SCAN found the structures, with the middle of a smooth cutoff at 330 eV in the searches and then at 540 eV. HSE06, DD-PBE0 and HISS are single points at those structures, at 510 eV. DD-PBE0 has 1/ε∞ = 0.255 of exact exchange, by the film's calculated ε∞, and HISS is a double range-separated hybrid. An even number of electrons was relaxed without spin, and then tested for a lower magnetic state in r²SCAN, but not in the hybrids. \"HSE06, relaxed\" is no single point, but has each structure converged again in HSE06. At each charge DFT relaxed starting structures about the site. Where a first round of those gave a form of the wanted sort, with an even number of electrons, a learned potential proposed more. The lowest form of that sort was taken, which needn't be the lowest in the cell. Where hops were searched, it then settled, step by step, into any lower minimum that it reaches with its charge kept, either over less than 0.2 eV or, if that minimum is no hop away, by a way no higher than its lowest hop. The film wasn't annealed about it. No atom comes or goes, and charge 0 is the perfect film. At +2 two O are bonded, as a peroxide. The first starts lay within about 3.5 Å of the chosen O, and were followed wherever they relaxed to. At +1 one hole is trapped, within 4.2 Å of the chosen O, and may lie on other atoms. A single hole counts as trapped if two atoms have at least 0.45 of its spin in r²SCAN, by Hirshfeld's moments. r²SCAN tends to spread a hole, and to distort the film too little about it. It may find none where a hybrid would, and the hybrids' single points may bind one too weakly. That, or a missed form, would make the correlation energy U too low. So a hole was also relaxed in HSE06 directly, with the metals pushed back from one O near the defect, and the spin set there. It began from r²SCAN's lowest minimum, or from the form with no hole, and r²SCAN's starts may include its result. In \"HSE06, relaxed\", levels and comparisons between sites take the lower of the two forms, unless that hole went over 4.2 Å away. Where it's over 0.1 eV the lower, those comparisons leave out the other methods' values that involve this charge, as a film's means always do. They leave out those values in every method where HSE06's hole didn't stay at the defect, and r²SCAN's lies over 0.2 eV above one that spread or went elsewhere. A formation energy has the Fermi level at the same method's conduction edge and has Kumagai and Oba's correction for a charge's images. A level (q/q′) is the Fermi level at which those charges' lowest forms tie. Unless they say otherwise, levels are counted from the same method's conduction edge in the perfect cell, with its atoms at rest, so a positive one is in the band. The valence edge is that cell's highest filled level, and a level under it means that the holes would rather be in the band. Two charges' forms may lie at different places, and what is calculated from both then includes the energy of that move. The edges are from a 2×2×2 mesh through Γ. Electrons that spread over more than a quarter of the atoms are the band's, and give no value. Atoms' charges and spins, lengths and harmonic wavenumbers are r²SCAN's, the last with all but the defect's own atoms held. A free energy adds the ideal gases, those atoms' modes and an O₂'s spin states, less the chosen O's three modes for each O of the film that those atoms include or replace, and no other change in the film's vibrations or edges. To see whether the glass itself had relaxed, each of r²SCAN's forms was undone and relaxed, which can miss a gain. A form one hop away wasn't, and may include one. It's the end of a hop that was recorded, and others may end lower. In, Ga and Zn count as bonded to O, F or N within 2.65, 2.35 and 2.5 Å, and to Cl within 0.35 more. Two anions are bonded within 2.1 Å, or 2.3 with Cl. A metal's count of O leaves out an added O₂. Its bond to O is broken or made if it passes that length by 0.15 Å on both sides. Coordinates are in Å from the middle of the defect's anions, or from the O that has most of a lone hole, as are a form's distances to the chosen site and to other forms. The film's change leaves out any atom that is added or taken out, with its bonds.", "film's_making": "The film is modelled by 8 cubic, periodic and stoichiometric cells of 180 atoms, with no surface and no hydrogen of their own. A learned potential cooled each from a melt, at 10 K/ps from 1,900 to 700 K, at no pressure. r²SCAN relaxed the cells to zero pressure, though a cube keeps a shear stress of about 1 GPa, and aged them: it put a vacancy (neutral, and +2) or a proton at each O, or a hydride beside each metal atom, relaxed, undid that and relaxed again, and kept any form that was over 0.04 eV lower with no O–O or metal–metal bond. A wider search can still find lower ones. A sputtered or ALD film isn't made so, and its structure may differ.", "known_errors": "At 30 sites of ten such defects in three compositions, r²SCAN's search was repeated with up to twice the starts and other random shakes. Of their 55 forms, 51 kept their energy within 0.05 eV. The other four differed by 0.3 to 0.5 eV (20 to 35% of r²SCAN's mean gap), two each way, so a search can miss a lower form. In cells four times as large, relaxed again in r²SCAN at the lower cutoff and with no new search, 55 formation energies moved by 0.13 eV, and 39 levels by 0.12 (root mean squares; both about 9% of that gap). Those of charged added O, of two holes and of two trapped electrons moved by up to 0.5. One lone hole spread further there. At the same structures, 16 r²SCAN levels differed in VASP by 0.04 eV, and 47 formation energies by 0.08 (root mean squares; 3 and 6% of that gap). From each method's conduction edge, 27 two-electron levels of added O, and of N, F or Cl in an O's place, lay on average 0.60 eV higher in r²SCAN than in the RPA with G₀W₀'s edge, and 0.42 higher in HSE06 (20 and 14% of G₀W₀'s gap). DD-PBE0's and HISS's differed from the RPA's by 2 and 4% of it (root mean squares).", "lab_check": "No energy or level of this defect in an amorphous film was compared with a measurement, so those and their trends with composition are unchecked. We found no sound measured energy of a peroxide of In, Ga or Zn. In crystals, the enthalpies of making Li₂O₂, SrO₂ and BaO₂ from their metals' oxides and O₂ were compared with measured ones, at 298 K and with r²SCAN's harmonic modes. HSE06's were too high by 0.29 eV for each added O (a root mean square; 49% of their size), which misses our bar of 0.2 eV, DD-PBE0's by 49%, HISS's by 41% and r²SCAN's by 27%. HSE06's changes between metals were off by 17% of the measured changes, within our bar of 50%. In crystalline β-Ga₂O₃ a spin resonance is put down to a hole that traps itself on one O, though that is disputed. r²SCAN's search found none there, which is a miss. HSE06's direct relaxation was added after that, and so doesn't count, but traps one, with its level 0.14 eV (3% of the gap) over the valence edge. HSE06's gap of amorphous InGaZnO₄ is 21% under measured ones, and DD-PBE0's and HISS's are 8 to 9% over.", "cell": {"atoms": "In54 Ga18 O108", "side_Å": 13.25, "film's_density_g/cm³": 6.51}, "site": "cell 8, site 85, an O that was chosen for having the largest share of its cell's highest filled level in r²SCAN", "that_O_in_the_perfect_film": {"its_metals_(and_how_many_O_each_has)": "Ga at 1.90 Å (5 O), In at 2.13 Å (6 O), In at 2.18 Å (6 O)", "Bader_charge_e": -1.27, "electron's_potential_energy_over_the_mean_at_O_eV": 0.93, "atoms_within_3.5_Å_of_it_xyz": "O 0.00 0.00 0.00; Ga 0.85 1.32 -1.07; In -0.30 1.29 1.66; In -1.96 -0.05 -0.95; O -0.49 0.83 -2.44; O -2.08 1.64 0.49; O 0.91 2.63 0.36; O 0.05 -0.30 2.98; O 2.23 0.50 -2.04; O -2.06 -2.10 -1.51; O 2.95 0.25 1.81"}, "cell's_gap_eV": {"r²SCAN": 1.32, "HSE06": 2.29, "DD-PBE0": 3.03, "HISS": 3.22, "HSE06, relaxed": 2.32}, "calculated_static_permittivity_in_the_correction": 15.0, "charges": [{"charge": "+2", "starting_structures": "43", "it_is": "a peroxide ion", "bonds": ["O–O at 1.488 Å"], "its_anions": [{"atom": "O", "its_metals_(and_how_many_O_each_has)": "In at 2.26 Å (6 O)", "Bader_charge_e": -0.64}, {"atom": "O", "its_metals_(and_how_many_O_each_has)": "Ga at 1.89 Å (4 O), In at 2.12 Å (5 O)", "Bader_charge_e": -0.77}], "from_the_chosen_site_Å": 1.59, "film's_change": {"furthest_move": "O by 1.46 Å", "move_over_0.5_Å": "4 O and 1 In", "bonds_broken": "4 In–O and 2 Ga–O", "bonds_made": "2 In–O"}, "atoms_within_3.5_Å_xyz": "O -0.09 -0.25 -0.69; O 0.09 0.25 0.69; Ga -0.88 -0.88 1.85; In 0.31 2.36 0.66; In -1.53 0.82 -2.07; O -1.31 2.48 -0.69; O -1.42 -2.35 0.98; O 2.26 -1.83 0.91; In -1.45 -2.58 -1.10; Ga 2.01 -2.39 -0.81; O -2.24 0.28 2.36; O -1.65 -1.18 -2.70; In -2.90 1.68 0.79; O -3.29 0.54 -0.88; O 0.52 -2.96 -1.71", "its_own_atoms'_wavenumbers_cm⁻¹": [858, 612, 345, 277, 206, 195], "formation_energy_eV": {"r²SCAN": 2.13, "HSE06": 2.24, "DD-PBE0": 2.88, "HISS": 2.97, "HSE06, relaxed": 2.31}, "of_which_the_images'_correction_in_r²SCAN_eV": 0.34}, {"charge": "+1", "starting_structures": "11", "atoms_with_at_least_0.1_of_the_hole's_spin": [{"atom": "O", "its_metals_(and_how_many_O_each_has)": "Ga at 2.02 Å (5 O), In at 2.20 Å (6 O), In at 2.29 Å (6 O)", "Bader_charge_e": -0.87, "spin": 0.69}, {"atom": "O", "its_metals_(and_how_many_O_each_has)": "In at 2.15 Å (6 O), In at 2.17 Å (6 O), In at 2.19 Å (6 O), In at 2.29 Å (6 O)", "Bader_charge_e": -1.2, "spin": 0.21, "from_the_first_Å": 2.41}], "from_the_chosen_site_Å": 0.11, "film's_change": {"furthest_move": "O by 0.45 Å", "bonds_made": "1 In–O"}, "atoms_within_3.5_Å_xyz": "O 0.00 0.00 0.00; Ga 0.93 1.38 -1.14; In -0.21 1.36 1.71; In -1.99 -0.10 -1.12; O -1.85 1.50 0.33; O -0.44 0.82 -2.43; O 0.98 2.57 0.33; O 0.16 -0.29 2.92; O 2.25 0.46 -2.05; O -1.97 -2.13 -1.60; O 3.03 0.23 1.72", "formation_energy_eV": {"r²SCAN": 1.22, "HSE06": 1.45, "DD-PBE0": 1.77, "HISS": 1.82, "HSE06, relaxed": 1.48}, "of_which_the_images'_correction_in_r²SCAN_eV": 0.09, "the_hole_as_it_relaxed_in_HSE06_directly,_with_that_method's_lengths_and_spins": {"atoms_with_at_least_0.1_of_the_hole's_spin": [{"atom": "O", "its_metals_(and_how_many_O_each_has)": "Ga at 2.05 Å (5 O), In at 2.21 Å (6 O), In at 2.31 Å (6 O)", "spin": 0.78}, {"atom": "O", "its_metals_(and_how_many_O_each_has)": "In at 2.14 Å (6 O), In at 2.15 Å (6 O), In at 2.19 Å (6 O), In at 2.29 Å (6 O)", "spin": 0.16, "from_the_first_Å": 2.41}], "from_the_chosen_site_Å": 0.12, "from_the_other_charges'_forms_Å": {"+2": 1.5}, "film's_change": {"furthest_move": "O by 0.44 Å", "bonds_made": "1 In–O"}, "formation_energy_eV": {"HSE06, relaxed": 1.48}}}], "between_the_charges'_forms_in_r²SCAN_Å": {"+2 and +1": 1.5}, "levels_from_the_conduction_edge_eV": {"(+2/0)": {"r²SCAN": -1.06, "HSE06": -1.12, "DD-PBE0": -1.44, "HISS": -1.49, "HSE06, relaxed": -1.16}, "(+2/+1)": {"r²SCAN": -0.91, "HSE06": -0.79, "DD-PBE0": -1.11, "HISS": -1.16, "HSE06, relaxed": -0.83}, "(+1/0)": {"r²SCAN": -1.22, "HSE06": -1.45, "DD-PBE0": -1.77, "HISS": -1.82, "HSE06, relaxed": -1.48}}, "those_levels_over_the_valence_edge_eV": {"(+2/0)": {"r²SCAN": 0.26, "HSE06": 1.17, "DD-PBE0": 1.59, "HISS": 1.74, "HSE06, relaxed": 1.17}, "(+2/+1)": {"r²SCAN": 0.41, "HSE06": 1.5, "DD-PBE0": 1.92, "HISS": 2.07, "HSE06, relaxed": 1.49}, "(+1/0)": {"r²SCAN": 0.1, "HSE06": 0.84, "DD-PBE0": 1.26, "HISS": 1.41, "HSE06, relaxed": 0.84}}, "correlation_energy_U,_the_second_electron's_level_less_the_first's_eV": {"r²SCAN": -0.31, "HSE06": -0.66, "DD-PBE0": -0.66, "HISS": -0.66, "HSE06, relaxed": -0.65}, "notes": ["At charge +2, the film doesn't go back once the defect is undone, but in r²SCAN stays 0.28 eV over where it began."], "note_on_the_runs": "A run of rough relaxations has up to four, with the time of all and the steps of the longest.", "run_times": ["rough r²SCAN relaxations of a search, in our DFT code, 30 runs (180 atoms): 137 to 2,125 s each on 4 vCPUs (AMD EPYC, Intel Xeon).", "relaxations with a learned potential, and not DFT (180 atoms): 10 s on one shared H100.", "r²SCAN relaxation and single point, in our DFT code, 4 runs (180 atoms): 222 to 492 s each on 8 vCPUs (AMD EPYC, AMD EPYC 9755).", "single points in HSE06, DD-PBE0, HISS, with the search for lower states, in our DFT code, 3 runs (180 atoms): 42 to 103 s each on one H100.", "HSE06 relaxation and single point, in our DFT code, 4 runs (180 atoms): 27 to 51 s each on one H100.", "r²SCAN force constants by finite differences, in our DFT code, 2 runs (180 atoms): 262 to 789 s each on 8 vCPUs (AMD EPYC, AMD EPYC 9755).", "rough r²SCAN relaxations of a search, in our DFT code (180 atoms): 46 s on 8 vCPUs (AMD EPYC).", "single points in r²SCAN, HSE06, DD-PBE0, HISS, with the search for lower states, in our DFT code (180 atoms): 147 s on one H100.", "single points in HSE06, with the search for lower states, in our DFT code (180 atoms): 44 s on one H100."]}